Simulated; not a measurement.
{"formula": "Ba2Ge2Te5", "space_group": "Pna2_1", "property": "band gap", "method": {"name": "HSE06, without phonons or spin–orbit coupling, but for the values that name the coupling", "program": "dft", "known_error": "In our tests on 150 semiconductors to which it gave 1 to 4 eV, HSE06 missed the measured gap by 0.3 eV on average, and was up to about 1 eV too narrow in ionic ones."}, "notes": ["HSE06's band edges were sought on its k-mesh, at points where the ground state's bands lie at or near their edges, and where its own levels pointed to a narrower gap. So a place that symmetry doesn't fix is usually taken from those bands, and is only rough.", "The change that spin–orbit coupling makes to the gap is from HSE06 made self-consistent with it.", "In our tests on 16 gaps under 4 eV, HSE06 with the coupling was 0.2 eV narrower than measured on average, and it can be 1 eV narrower in an ionic crystal.", "Coordinates of k are in the reciprocal axes of the conventional cell."], "structure": {"cell": {"a": 13.426, "b": 9.211, "c": 9.993}, "sites": [["Ba", "4a", 0.1658, 0.1044, 0], ["Ba", "4a", 0.181, 0.0613, 0.4829], ["Ge", "4a", 0.0223, 0.3213, 0.6901], ["Ge", "4a", 0.0634, 0.5246, 0.3563], ["Te", "4a", 0.0044, 0.9545, 0.2382], ["Te", "4a", 0.0551, 0.6774, 0.9483], ["Te", "4a", 0.0811, 0.7013, 0.5549], ["Te", "4a", 0.2116, 0.3766, 0.2624], ["Te", "4a", 0.2151, 0.3441, 0.7178]], "relaxed_in": "r²SCAN+rVV10", "starting_structure": "a calculated one from the Materials Project"}, "values": {"band_gap_eV": 1.35, "gap_type": "indirect", "valence_top_at": "near k = (0.5, 0.5, 0.44)", "conduction_bottom_at": "zone-boundary point k = (0, 0.5, 0.5)", "least_direct_gap_eV": 1.43, "least_direct_gap_at": "zone-boundary point k = (0, 0.5, 0.5)", "band_gap_with_spin_orbit_eV": 1.3, "least_direct_gap_with_spin_orbit_eV": 1.37}, "ground_state": {"method": "r²SCAN+rVV10", "program": "dft", "energy_above_hull_meV_per_atom": 0, "band_gap_eV": 0.97, "band_gap_with_spin_orbit_eV": 0.93, "magnetic_order": "none"}, "notes_on_the_results": {"notes": ["At their nearest, the two edges' k-points lie 0.24 Å⁻¹ apart."]}, "run_times": {"this_property": ["HSE06 single point with band energies, 2 runs (36 atoms, 4 k-points): 97 s (bands at 2 k-points) and 2.6 min (bands at 7 k-points) on 32 vCPUs (AMD EPYC).", "HSE06+SOC single point with band energies (36 atoms, 4 k-points, bands at 2 k-points): 19 min on 16 vCPUs (AMD EPYC).", "Together these used 7.4 vCPU-hours."]}}